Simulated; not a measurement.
{"formula": "CaMoO4", "space_group": "I4_1/a", "property": "a first look at the phonon spectrum and its stability", "method": {"name": "harmonic phonons in a learned potential, starting from the crystal as relaxed in r²SCAN", "program": "the learned potential PET-OMat", "settings": {"potential": "PET-OMat"}, "run_in": "PET-OMat", "by_quantity": ["standard entropy: PET-OMat, harmonic, on a structure that the potential relaxed and DFT didn't, at 298 K", "heat capacity: PET-OMat, harmonic, at constant volume, on a structure that the potential relaxed and DFT didn't, at 298 K", "highest phonon at Γ without LO–TO splitting: PET-OMat, harmonic, on a structure that the potential relaxed and DFT didn't"], "in_general": "The potential, and not DFT, relaxes the crystal. Force constants come from moving each atom in a supercell. A potential has no electric fields or spins, so the LO–TO splitting is missing. In PET-MAD, 14 of 217 non-magnetic crystals known at room temperature have imaginary modes, and nine in ten of the stable ones' entropies lie within 8% of measured ones (CRC Handbook; Robie and Hemingway, 1995). The potential gives the forces, and no DFT is run. Our own scripts relax the crystal, and find the force constants and frequencies at the calculated wavevectors. phonopy interpolates, and the scripts sum over its modes."}, "notes": ["Dispersion: every mode's frequency in cm⁻¹ along three lines from Γ, in the reciprocal axes of the conventional cell, up to the wave that doubles the primitive cell. A point with * is interpolated."], "values": {"has_no_imaginary_phonon_by_a_learned_potential": true, "lowest_optical_phonon_at_Γ_(negative_if_imaginary)_by_a_learned_potential_in_cm⁻¹": 104, "highest_phonon_at_Γ_without_the_LO_shift_by_a_learned_potential_in_cm⁻¹": 811, "lowest_phonon_among_the_waves_that_double_the_cell_(negative_if_imaginary)_by_a_learned_potential_in_cm⁻¹": 64, "most_imaginary_phonon_(negative_or_0_if_there_is_none)_by_a_learned_potential_in_cm⁻¹": 0, "top_of_the_phonon_spectrum_by_a_learned_potential_in_cm⁻¹": 852, "mean_phonon_frequency_by_a_learned_potential_in_cm⁻¹": 345, "ratio_of_the_lowest_phonon_gap's_upper_edge_to_its_lower_(1_if_there_is_no_gap)_by_a_learned_potential": 1.74, "zero-point_energy_by_a_learned_potential_in_meV_per_atom": 64.2, "vibrational_entropy_at_298_K_by_a_learned_potential_in_J/(K·mol_of_atoms)": 21.9, "harmonic_heat_capacity_at_298_K_by_a_learned_potential_in_J/(K·mol_of_atoms)": 19.3}, "structure": {"origin_choice": 2, "cell": {"a": 5.226, "c": 11.383}, "sites": [["Ca", "4a", 0, 0.25, 0.125], ["Mo", "4b", 0, 0.25, 0.625], ["O", "16f", 0.1506, 0.0075, 0.7097]], "relaxed_in": "r²SCAN", "starting_structure": "a measured one from the Crystallography Open Database"}, "notes_on_the_results": {"notes": ["Harmonic phonons in the learned potential PET-OMat, which learned PBE, from moving each atom in a supercell at least 10 Å across. The potential itself relaxed the crystal, to 13.45 Å³ per atom, and every value here is for that structure, which DFT didn't relax. The potential has no electric fields, so a polar insulator's LO–TO splitting is missing, and the top of its spectrum may be too low. PET-OMat learned the oxides and fluorides of Mo with a Hubbard U.", "Stability: no mode is imaginary at the wavevectors that were calculated, and the interpolation finds none between them, though it can miss a weak instability to a uniform strain.", "At Γ the optical modes are at 104, 134 (×2), 140 (×2), 169, 170 (×2), 179 (×2), 190, 194, 232, 248 (×2), 251, 291 (×2), 305, 306, 372, 377 (×2), 398, 406, 709, 733 (×2), 733 (×2), 786, 810 and 811 cm⁻¹. The whole spectrum's top is 852 cm⁻¹.", "On the zone's boundary, where a wave doubles the cell, the lowest mode at each point is 64 cm⁻¹ at q = (0, 0, 1), 69 cm⁻¹ at q = (1/2, 0, 1/2) and 92 cm⁻¹ at q = (1/2, 1/2, 0). The softest has 58% of its kinetic energy on Mo, 29% on O and 13% on Ca, and moves the atoms mostly perpendicular to c. Mo moves furthest. Here q is in the reciprocal axes of the conventional cell.", "Branches, with each element's share of their kinetic energy: 28 from 0 to 406 cm⁻¹ (62% O, 21% Ca, 17% Mo); 8 from 706 to 852 cm⁻¹ (84% O, 16% Mo). The gap between them is 300 cm⁻¹ wide, and the frequency of its upper edge is 1.74 times that of its lower edge.", "The mean frequency is 345 cm⁻¹. By element it is 178 for Ca, 265 for Mo and 407 for O. At 298 K the root-mean-square displacement along one axis, averaged over all directions, is 0.096 Å for Ca, 0.087 Å for Mo and 0.108 Å for O.", "The zero-point energy is 64.2 meV per atom, and the vibrational free energy, with it, is 32 meV per atom at 298 K, −62 at 600 K and −242 at 1000 K. At 298 K the entropy is 21.9 and the heat capacity at constant volume 19.3 J/(K·mol of atoms), which is 77% of 3R. These leave out anharmonicity, thermal expansion and any part of the electrons or spins.", "Along (ζ, 0, 0), ζ = 0: 0 (×3), 104, 134 (×2), 140 (×2), 169, 170 (×2), 179 (×2), 190, 194, 232, 248 (×2), 251, 291 (×2), 305, 306, 372, 377 (×2), 398, 406, 709, 733 (×2), 733 (×2), 786, 810, 811; ζ = 1/2*: 63, 73, 105, 116, 122, 129, 136, 140, 167, 172, 179, 183, 191, 197, 202, 225, 230, 235, 283, 299, 304, 337, 339, 363, 371, 377, 385, 398, 711, 721, 733, 746, 767, 814, 816, 847; ζ = 1: 64 (×2), 89 (×2), 97 (×2), 146 (×2), 169 (×2), 182 (×2), 186 (×2), 207 (×2), 210 (×2), 319 (×2), 319 (×2), 345 (×2), 381 (×2), 393 (×2), 706 (×2), 759 (×2), 801 (×2), 831 (×2).", "Along (ζ, ζ, 0), ζ = 0: as above; ζ = 1/4*: 46, 63, 83, 114, 119, 133, 139, 149, 162, 167, 175, 183, 200, 204, 209, 222, 233, 252, 267, 277, 295, 318, 351, 352, 364, 379, 387, 404, 722, 729, 741, 746, 753, 785, 815, 824; ζ = 1/2: 92 (×2), 113 (×2), 118 (×2), 144 (×2), 168 (×2), 180 (×2), 190 (×2), 203 (×2), 242 (×2), 286 (×2), 314 (×2), 353 (×2), 363 (×2), 393 (×2), 724 (×2), 748 (×2), 790 (×2), 820 (×2).", "Along (0, 0, ζ), ζ = 0: as above; ζ = 1/2*: 36 (×2), 79, 98, 110 (×2), 150 (×2), 163, 167 (×2), 184 (×2), 194, 196, 224 (×2), 231, 275, 308 (×2), 320, 324, 360, 379 (×2), 396, 401, 714 (×2), 752 (×2), 757, 786, 810, 837; ζ = 1: 64 (×2), 89 (×2), 97 (×2), 146 (×2), 169 (×2), 182 (×2), 186 (×2), 207 (×2), 210 (×2), 319 (×2), 319 (×2), 345 (×2), 381 (×2), 393 (×2), 706 (×2), 759 (×2), 801 (×2), 831 (×2)."]}, "run_times": {"this_calculation": ["The learned potential PET-OMat, relaxation, and finite-displacement phonons in a supercell (96 atoms, 72 displacements): 34 s on 4 vCPUs (AMD EPYC).", "phonopy, phonon spectrum and thermal properties from given force constants (12 atoms): 2 s on 4 vCPUs (AMD EPYC).", "phonopy, phonon dispersion from given force constants (12 atoms): 1 s on 4 vCPUs (AMD EPYC).", "Together these used 2.5 vCPU-minutes."]}}